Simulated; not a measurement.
{"formula": "CaMgRh", "space_group": "Pnma", "property": "plasma frequency and Fermi velocity", "method": {"name": "r²SCAN", "program": "The DFT code and BoltzTraP2 26.3.1", "known_error": "In our tests on 28 metals, its plasma frequencies missed the measured ones by 13% in the median and were mostly too high, most of all in the magnets Fe and FeSn, at 1.7 and 2.6 times the measured."}, "notes": ["BoltzTraP2 interpolated the bands from 966 irreducible k-points. The sums over the Fermi surface are at 300 K, without spin–orbit coupling. The plasma frequency is Drude's, unscreened. All electrons are taken to have one mean free path λ, which isn't calculated. Correlations that make electrons heavier are left out."], "structure": {"cell": {"a": 7.205, "b": 4.173, "c": 8.376}, "sites": [["Ca", "4c", 0.0268, 0.25, 0.1737], ["Mg", "4c", 0.1392, 0.25, 0.5574], ["Rh", "4c", 0.2733, 0.25, 0.8683]], "relaxed_in": "r²SCAN", "starting_structure": "a calculated one from the Alexandria database"}, "values": {"plasma_frequency_eV": 3.61, "rms_fermi_velocity_1e5_m_per_s": 5.39, "resistivity_times_mean_free_path_1e-16_ohm_m2": 21.8, "lowest_plasma_frequency_eV": 3.44, "highest_plasma_frequency_eV": 3.85, "resistivity_times_mean_free_path_along_best_axis_1e-16_ohm_m2": 19.1, "resistivity_times_mean_free_path_along_worst_axis_1e-16_ohm_m2": 23.7}, "ground_state": {"method": "r²SCAN", "program": "dft", "energy_above_hull_meV_per_atom": 8, "magnetic_order": "none"}, "notes_on_the_results": {"notes": ["The plasma frequency is 3.85 eV along c, 3.52 along a and 3.44 along b, with a root mean square of 3.61. On their own k-mesh, these sums have 0.36 states per eV and atom at the Fermi level.", "The resistivity times λ is 19.1 × 10⁻¹⁶ Ω m² along c, 23.3 along b and 23.7 along a, with a harmonic mean of 21.8."]}, "run_times": {"this_property": ["r²SCAN single point with band energies, 7 runs (12 atoms, 168 k-points): from 10 s (bands at 69 k-points) to 25 s (bands at 966 k-points) on 16 vCPUs (AMD EPYC), summing to 2.0 min.", "BoltzTraP2, band interpolation and Boltzmann transport, 4 runs (12 atoms, 5 bands): from 3 s (69 irreducible k-points) to 8 s (966 irreducible k-points) on 4 vCPUs (AMD EPYC), summing to 19 s.", "Together these used 33 vCPU-minutes."]}}